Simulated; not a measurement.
{"material": "amorphous Sc₀.₉Ti₀.₁O₁.₅₅ on 4H-SiC", "family": "amorphous insulators on GaN and silicon carbide", "design": {"channel": "4H-SiC", "host": "Sc", "guest": "Ti", "share": 0.1, "nitrogen": 0}, "what": "one periodic stack of amorphous Sc₀.₉Ti₀.₁O₁.₅₅ and 4H-SiC(0001), with two interfaces", "formula": "Sc36Ti4C120H24O74Si120", "method": "Quenched from the melt with the learned potential PET-MAD, and partly relaxed in r²SCAN with the channel's inner planes held. The barriers use this stack's line-up, HSE06 edges for the channel, and dielectric-dependent PBE0 edges for the vibrating glass. The channel is two mirrored halves, whose backs are capped with hydrogen and face each other across a gap.", "check_against_measurements": {"summary": "Barriers for holes were compared with 18 photoemission values from three groups, mostly of simple oxides on GaN. A change of insulator within one group's values was 0.63 eV off, against 1.03 eV for predicting no change, but among the metal oxides alone it was hardly better than predicting no change. Barriers for electrons failed the same check (1.6 eV off, no better than no change), and oxynitrides, the interface's own dipole and the other properties are unchecked.", "properties": {"barrier for holes": {"bar": "missed, with an error in a change of 0.63 eV, where 0.5 was allowed and predicting no change gives 1.03", "least_change_taken_as_resolved": "0.65 eV"}}, "failed": {"barrier for electrons": "an error in a change of 1.63 eV, against a bar of 0.50 and 1.60 for predicting no change"}}, "known_limit": "Against 12 measured cases on GaN and SiC, ten of this method's conduction edges were within about 0.8 eV, as often high as low. MgO's was about 3 eV too low, and that of an oxide of Al and Ti 1.5 eV too high. So a change in the barrier for electrons between insulators was no better than predicting none.", "caveats": ["By our own rule, a cell is partly crystallised if its cations' strongest Bragg peak is over half a perfect crystal's. Glassy ones have 0.15 to 0.4 of it, and some lie between.", "The hybrid's gaps of these glasses can miss those of real films by about 2 eV either way. Silica's is 9.9 eV against a measured 8.9 (Afanas'ev and Stesmans, 2000), and MgO's barriers on GaN are 2.3 eV for holes and 0.1 for electrons, against a measured 1.2 and 2.8 (Supardan and colleagues, 2019)."], "quench_ps": 13.8, "partly_crystallised": false, "strongest_bragg_peak_of_the_cations": 0.277, "barriers_ev": {"electrons": 0.733, "holes": 2.002}, "r2scan_gap_at_one_k_point_ev": 1.407, "largest_force_left_ev_angstrom": 0.048, "structure_from_learned_potential": {"lattice_angstrom": [[9.228, 5.328, 0.0], [-9.228, 5.328, 0.0], [0.0, 0.0, 45.98]], "sites_fractional": [["Si", 0.9988, 0.5031, 0.5957], ["Si", 0.1706, 0.8376, 0.5957], ["Si", 0.0023, 0.0036, 0.5962], ["Si", 0.1644, 0.3334, 0.5952], ["Si", 0.3303, 0.6666, 0.595], ["Si", 0.3326, 0.1685, 0.5954], ["Si", 0.5002, 0.5038, 0.5951], ["Si", 0.6643, 0.837, 0.5958], ["Si", 0.5015, 0.0031, 0.5958], ["Si", 0.6679, 0.3397, 0.5959], ["Si", 0.8307, 0.6716, 0.5969], ["Si", 0.8321, 0.1684, 0.5966], ["C", 0.1649, 0.6682, 0.5818], ["C", 0.3356, 0.0041, 0.582], ["C", 0.1672, 0.1689, 0.5819], ["C", 0.332, 0.5001, 0.5818], ["C", 0.4981, 0.8351, 0.5821], ["C", 0.4992, 0.3358, 0.5823], ["C", 0.6657, 0.6708, 0.5822], ["C", 0.8337, 0.0026, 0.5829], ["C", 0.6677, 0.1707, 0.5827], ["C", 0.8339, 0.5056, 0.5825], ["C", 0.0006, 0.8356, 0.5832], ["C", 0.9981, 0.3349, 0.5827], ["Si", 0.166, 0.6668, 0.5411], ["Si", 0.3338, 0.0008, 0.5411], ["Si", 0.1668, 0.167, 0.541], ["Si", 0.3331, 0.4998, 0.541], ["Si", 0.4996, 0.8336, 0.5412], ["Si", 0.4997, 0.3335, 0.5412], ["Si", 0.6666, 0.6674, 0.5412], ["Si", 0.8335, 0.0005, 0.5415], ["Si", 0.667, 0.1675, 0.5414], ["Si", 0.8336, 0.5013, 0.5414], ["Si", 0.9999, 0.8334, 0.5417], ["Si", 0.9993, 0.3334, 0.5413], ["C", 0.1667, 0.5, 0.5277], ["C", 0.3333, 0.8333, 0.5277], ["C", 0.1667, 1.0, 0.5277], ["C", 0.3333, 0.3333, 0.5277], ["C", 0.5, 0.6667, 0.5277], ["C", 0.5, 0.1667, 0.5277], ["C", 0.6667, 0.5, 0.5277], ["C", 0.8333, 0.8333, 0.5277], ["C", 0.6667, 1.0, 0.5277], ["C", 0.8333, 0.3333, 0.5277], ["C", 0.0, 0.6667, 0.5277], ["C", 0.0, 0.1667, 0.5277], ["Si", 0.1667, 0.5, 0.4865], ["Si", 0.3333, 0.8333, 0.4865], ["Si", 0.1667, 1.0, 0.4865], ["Si", 0.3333, 0.3333, 0.4865], ["Si", 0.5, 0.6667, 0.4865], ["Si", 0.5, 0.1667, 0.4865], ["Si", 0.6667, 0.5, 0.4865], ["Si", 0.8333, 0.8333, 0.4865], ["Si", 0.6667, 1.0, 0.4865], ["Si", 0.8333, 0.3333, 0.4865], ["Si", 0.0, 0.6667, 0.4865], ["Si", 0.0, 0.1667, 0.4865], ["C", 0.1667, 0.6667, 0.4728], ["C", 0.3333, 0.0, 0.4728], ["C", 0.1667, 0.1667, 0.4728], ["C", 0.3333, 0.5, 0.4728], ["C", 0.5, 0.8333, 0.4728], ["C", 0.5, 0.3333, 0.4728], ["C", 0.6667, 0.6667, 0.4728], ["C", 0.8333, 0.0, 0.4728], ["C", 0.6667, 0.1667, 0.4728], ["C", 0.8333, 0.5, 0.4728], ["C", 0.0, 0.8333, 0.4728], ["C", 0.0, 0.3333, 0.4728], ["Si", 0.1667, 0.6667, 0.4317], ["Si", 0.3333, 0.0, 0.4317], ["Si", 0.1667, 0.1667, 0.4317], ["Si", 0.3333, 0.5, 0.4317], ["Si", 0.5, 0.8333, 0.4317], ["Si", 0.5, 0.3333, 0.4317], ["Si", 0.6667, 0.6667, 0.4317], ["Si", 0.8333, 0.0, 0.4317], ["Si", 0.6667, 0.1667, 0.4317], ["Si", 0.8333, 0.5, 0.4317], ["Si", 0.0, 0.8333, 0.4317], ["Si", 0.0, 0.3333, 0.4317], ["C", 1.0, 0.5, 0.4182], ["C", 0.1667, 0.8333, 0.4182], ["C", 0.0, 0.0, 0.4182], ["C", 0.1667, 0.3333, 0.4182], ["C", 0.3333, 0.6667, 0.4182], ["C", 0.3333, 0.1667, 0.4182], ["C", 0.5, 0.5, 0.4182], ["C", 0.6667, 0.8333, 0.4182], ["C", 0.5, 1.0, 0.4182], ["C", 0.6667, 0.3333, 0.4182], ["C", 0.8333, 0.6667, 0.4182], ["C", 0.8333, 0.1667, 0.4182], ["Si", 1.0, 0.5, 0.377], ["Si", 0.1667, 0.8333, 0.377], ["Si", 0.0, 0.0, 0.377], ["Si", 0.1667, 0.3333, 0.377], ["Si", 0.3333, 0.6667, 0.377], ["Si", 0.3333, 0.1667, 0.377], ["Si", 0.5, 0.5, 0.377], ["Si", 0.6667, 0.8333, 0.377], ["Si", 0.5, 1.0, 0.377], ["Si", 0.6667, 0.3333, 0.377], ["Si", 0.8333, 0.6667, 0.377], ["Si", 0.8333, 0.1667, 0.377], ["C", 0.1667, 0.6667, 0.3632], ["C", 0.3333, 0.0, 0.3632], ["C", 0.1667, 0.1667, 0.3632], ["C", 0.3333, 0.5, 0.3632], ["C", 0.5, 0.8333, 0.3632], ["C", 0.5, 0.3333, 0.3632], ["C", 0.6667, 0.6667, 0.3632], ["C", 0.8333, 0.0, 0.3632], ["C", 0.6667, 0.1667, 0.3632], ["C", 0.8333, 0.5, 0.3632], ["C", 0.0, 0.8333, 0.3632], ["C", 0.0, 0.3333, 0.3632], ["H", 0.1667, 0.6667, 0.34], ["H", 0.3333, 0.0, 0.34], ["H", 0.1667, 0.1667, 0.34], ["H", 0.3333, 0.5, 0.34], ["H", 0.5, 0.8333, 0.34], ["H", 0.5, 0.3333, 0.34], ["H", 0.6667, 0.6667, 0.34], ["H", 0.8333, 0.0, 0.34], ["H", 0.6667, 0.1667, 0.34], ["H", 0.8333, 0.5, 0.34], ["H", 0.0, 0.8333, 0.34], ["H", 0.0, 0.3333, 0.34], ["Si", 0.0025, 0.5032, 0.0002], ["Si", 0.1664, 0.8354, 0.9984], ["Si", 0.9966, 0.0023, 0.9996], ["Si", 0.1682, 0.3355, 0.0002], ["Si", 0.3358, 0.6677, 0.9983], ["Si", 0.3328, 0.1675, 0.9983], ["Si", 0.5031, 0.5033, 0.0001], ["Si", 0.6667, 0.8358, 0.9997], ["Si", 0.5007, 0.0037, 0.9978], ["Si", 0.6673, 0.3352, 0.9994], ["Si", 0.8342, 0.6705, 0.0007], ["Si", 0.8328, 0.1714, 1.0], ["C", 0.1687, 0.6696, 0.0125], ["C", 0.3337, 0.0016, 0.0126], ["C", 0.1661, 0.1674, 0.013], ["C", 0.3353, 0.5012, 0.0136], ["C", 0.5005, 0.8364, 0.0124], ["C", 0.5001, 0.3342, 0.0125], ["C", 0.6676, 0.6699, 0.0139], ["C", 0.832, 0.0034, 0.0133], ["C", 0.6665, 0.1694, 0.0133], ["C", 0.8341, 0.5023, 0.0133], ["C", 0.0002, 0.8366, 0.0133], ["C", 0.0011, 0.3357, 0.0135], ["Si", 0.1674, 0.6675, 0.0541], ["Si", 0.3334, 0.0002, 0.054], ["Si", 0.1667, 0.1666, 0.0544], ["Si", 0.3337, 0.5002, 0.0546], ["Si", 0.4998, 0.834, 0.054], ["Si", 0.4997, 0.333, 0.0543], ["Si", 0.6666, 0.6673, 0.0549], ["Si", 0.833, 0.0006, 0.0546], ["Si", 0.6663, 0.1669, 0.0545], ["Si", 0.8334, 0.5002, 0.0547], ["Si", 0.0004, 0.8342, 0.0545], ["Si", 0.0002, 0.3337, 0.0547], ["C", 0.1667, 0.5, 0.0683], ["C", 0.3333, 0.8333, 0.0683], ["C", 0.1667, 1.0, 0.0683], ["C", 0.3333, 0.3333, 0.0683], ["C", 0.5, 0.6667, 0.0683], ["C", 0.5, 0.1667, 0.0683], ["C", 0.6667, 0.5, 0.0683], ["C", 0.8333, 0.8333, 0.0683], ["C", 0.6667, 1.0, 0.0683], ["C", 0.8333, 0.3333, 0.0683], ["C", 0.0, 0.6667, 0.0683], ["C", 0.0, 0.1667, 0.0683], ["Si", 0.1667, 0.5, 0.1095], ["Si", 0.3333, 0.8333, 0.1095], ["Si", 0.1667, 1.0, 0.1095], ["Si", 0.3333, 0.3333, 0.1095], ["Si", 0.5, 0.6667, 0.1095], ["Si", 0.5, 0.1667, 0.1095], ["Si", 0.6667, 0.5, 0.1095], ["Si", 0.8333, 0.8333, 0.1095], ["Si", 0.6667, 1.0, 0.1095], ["Si", 0.8333, 0.3333, 0.1095], ["Si", 0.0, 0.6667, 0.1095], ["Si", 0.0, 0.1667, 0.1095], ["C", 0.1667, 0.6667, 0.1232], ["C", 0.3333, 0.0, 0.1232], ["C", 0.1667, 0.1667, 0.1232], ["C", 0.3333, 0.5, 0.1232], ["C", 0.5, 0.8333, 0.1232], ["C", 0.5, 0.3333, 0.1232], ["C", 0.6667, 0.6667, 0.1232], ["C", 0.8333, 0.0, 0.1232], ["C", 0.6667, 0.1667, 0.1232], ["C", 0.8333, 0.5, 0.1232], ["C", 0.0, 0.8333, 0.1232], ["C", 0.0, 0.3333, 0.1232], ["Si", 0.1667, 0.6667, 0.1643], ["Si", 0.3333, 0.0, 0.1643], ["Si", 0.1667, 0.1667, 0.1643], ["Si", 0.3333, 0.5, 0.1643], ["Si", 0.5, 0.8333, 0.1643], ["Si", 0.5, 0.3333, 0.1643], ["Si", 0.6667, 0.6667, 0.1643], ["Si", 0.8333, 0.0, 0.1643], ["Si", 0.6667, 0.1667, 0.1643], ["Si", 0.8333, 0.5, 0.1643], ["Si", 0.0, 0.8333, 0.1643], ["Si", 0.0, 0.3333, 0.1643], ["C", 1.0, 0.5, 0.1779], ["C", 0.1667, 0.8333, 0.1779], ["C", 0.0, 0.0, 0.1779], ["C", 0.1667, 0.3333, 0.1779], ["C", 0.3333, 0.6667, 0.1779], ["C", 0.3333, 0.1667, 0.1779], ["C", 0.5, 0.5, 0.1779], ["C", 0.6667, 0.8333, 0.1779], ["C", 0.5, 1.0, 0.1779], ["C", 0.6667, 0.3333, 0.1779], ["C", 0.8333, 0.6667, 0.1779], ["C", 0.8333, 0.1667, 0.1779], ["Si", 1.0, 0.5, 0.219], ["Si", 0.1667, 0.8333, 0.219], ["Si", 0.0, 0.0, 0.219], ["Si", 0.1667, 0.3333, 0.219], ["Si", 0.3333, 0.6667, 0.219], ["Si", 0.3333, 0.1667, 0.219], ["Si", 0.5, 0.5, 0.219], ["Si", 0.6667, 0.8333, 0.219], ["Si", 0.5, 1.0, 0.219], ["Si", 0.6667, 0.3333, 0.219], ["Si", 0.8333, 0.6667, 0.219], ["Si", 0.8333, 0.1667, 0.219], ["C", 0.1667, 0.6667, 0.2328], ["C", 0.3333, 0.0, 0.2328], ["C", 0.1667, 0.1667, 0.2328], ["C", 0.3333, 0.5, 0.2328], ["C", 0.5, 0.8333, 0.2328], ["C", 0.5, 0.3333, 0.2328], ["C", 0.6667, 0.6667, 0.2328], ["C", 0.8333, 0.0, 0.2328], ["C", 0.6667, 0.1667, 0.2328], ["C", 0.8333, 0.5, 0.2328], ["C", 0.0, 0.8333, 0.2328], ["C", 0.0, 0.3333, 0.2328], ["H", 0.1667, 0.6667, 0.256], ["H", 0.3333, 0.0, 0.256], ["H", 0.1667, 0.1667, 0.256], ["H", 0.3333, 0.5, 0.256], ["H", 0.5, 0.8333, 0.256], ["H", 0.5, 0.3333, 0.256], ["H", 0.6667, 0.6667, 0.256], ["H", 0.8333, 0.0, 0.256], ["H", 0.6667, 0.1667, 0.256], ["H", 0.8333, 0.5, 0.256], ["H", 0.0, 0.8333, 0.256], ["H", 0.0, 0.3333, 0.256], ["O", 0.8274, 0.1651, 0.633], ["O", 0.3166, 0.4823, 0.7321], ["O", 0.3302, 0.1659, 0.6319], ["O", 0.1571, 0.3277, 0.6311], ["O", 0.8272, 0.6651, 0.9646], ["O", 0.9963, 0.4981, 0.9641], ["Sc", 0.6684, 0.7048, 0.6614], ["Sc", 0.8385, 0.5077, 0.9417], ["O", 0.5171, 0.1771, 0.6794], ["Sc", 0.6672, 0.0143, 0.6597], ["O", 0.0085, 0.679, 0.6802], ["O", 0.9886, 0.0031, 0.9633], ["Sc", 0.6668, 0.6743, 0.8746], ["O", 0.2762, 0.4333, 0.8401], ["O", 0.3412, 0.6552, 0.9635], ["O", 0.7298, 0.6948, 0.7995], ["O", 0.6092, 0.4825, 0.8545], ["Sc", 0.6196, 0.1673, 0.9327], ["O", 0.8122, 0.4535, 0.7437], ["Sc", 0.0087, 0.0905, 0.766], ["Ti", 0.682, 0.9377, 0.7229], ["O", 0.2035, 0.7354, 0.7319], ["O", 0.5001, 0.509, 0.6312], ["Sc", 0.6023, 0.7429, 0.7769], ["Ti", 0.371, 0.6591, 0.8241], ["Sc", 0.3415, 0.203, 0.885], ["O", 0.4763, 0.8232, 0.7994], ["Ti", 0.9612, 0.9686, 0.8816], ["O", 0.6604, 0.8452, 0.6316], ["O", 0.1828, 0.4933, 0.9122], ["Sc", 0.1641, 0.6813, 0.6585], ["O", 0.1693, 0.343, 0.9642], ["O", 0.0088, 0.7981, 0.7567], ["O", 0.6814, 0.0923, 0.7083], ["O", 0.7917, 0.9532, 0.7537], ["O", 0.4974, 0.8097, 0.739], ["O", 0.3189, 0.3201, 0.6781], ["O", 0.5021, 0.6846, 0.8521], ["O", 0.8355, 0.3531, 0.9136], ["Sc", 0.8088, 0.0137, 0.9369], ["Sc", 0.3215, 0.5224, 0.8804], ["Sc", 0.3468, 0.8261, 0.768], ["O", 0.1943, 0.8455, 0.6307], ["O", 0.6749, 0.3402, 0.9631], ["O", 0.5117, 0.0062, 0.6315], ["Sc", 0.1553, 0.0019, 0.9434], ["O", 0.8077, 0.8597, 0.9067], ["Sc", 0.2019, 0.4287, 0.7756], ["O", 0.8341, 0.3564, 0.6818], ["O", 0.5382, 0.2264, 0.8968], ["O", 0.1871, 0.6152, 0.7816], ["O", 0.9717, 0.1716, 0.9128], ["O", 0.6696, 0.3586, 0.6309], ["Sc", 0.9815, 0.3302, 0.6615], ["Sc", 0.1216, 0.2121, 0.8275], ["O", 0.5123, 0.0205, 0.9626], ["Sc", 0.6732, 0.6751, 0.9383], ["Sc", 0.1594, 0.9138, 0.7282], ["O", 0.1837, 0.0111, 0.6816], ["Sc", 0.5052, 0.3303, 0.6581], ["O", 0.8523, 0.3645, 0.8549], ["O", 0.835, 0.1785, 0.9638], ["O", 0.3317, 0.0018, 0.7578], ["O", 0.9956, 0.5024, 0.632], ["O", 0.7206, 0.8872, 0.6866], ["O", 0.6914, 0.0605, 0.9075], ["Sc", 0.3544, 0.9994, 0.6615], ["O", 0.3496, 0.8278, 0.6801], ["Sc", 0.1651, 0.2863, 0.7154], ["O", 0.7513, 0.5709, 0.9075], ["Sc", 0.3258, 0.4967, 0.6553], ["O", 0.1414, 0.0174, 0.8978], ["O", 0.5344, 0.3489, 0.7912], ["O", 0.478, 0.6288, 0.6845], ["Ti", 0.1485, 0.1317, 0.6602], ["O", 0.1632, 0.1119, 0.736], ["O", 0.3218, 0.1613, 0.9625], ["Sc", 0.84, 0.5312, 0.6616], ["O", 0.5169, 0.6309, 0.9084], ["O", 0.5071, 0.3171, 0.7311], ["O", 0.4195, 0.5598, 0.7939], ["O", 0.1707, 0.504, 0.6807], ["O", 0.2357, 0.2603, 0.7864], ["Sc", 0.3427, 0.5002, 0.9404], ["O", 0.8143, 0.6743, 0.6324], ["Sc", 0.0106, 0.4865, 0.825], ["Sc", 0.6811, 0.2898, 0.7136], ["O", 0.0385, 0.332, 0.8068], ["O", 0.918, 0.5876, 0.7996], ["O", 0.2076, 0.636, 0.8418], ["O", 0.9568, 0.1082, 0.8586], ["O", 0.8906, 0.8154, 0.8555], ["Sc", 0.9286, 0.796, 0.8111], ["O", 0.5147, 0.5151, 0.964], ["O", 0.0287, 0.1827, 0.6807], ["O", 0.3274, 0.3594, 0.9007], ["O", 0.0417, 0.2786, 0.7471], ["O", 0.6795, 0.837, 0.9636], ["Sc", 0.3714, 0.2068, 0.7644], ["O", 0.021, 0.0182, 0.6314], ["O", 0.009, 0.0074, 0.8044], ["O", 0.3161, 0.6502, 0.63], ["O", 0.1557, 0.8415, 0.963], ["Sc", 0.8527, 0.204, 0.8827], ["Sc", 0.7115, 0.4022, 0.8797], ["Sc", 0.3306, 0.6706, 0.7103], ["O", 0.3065, 0.2076, 0.843], ["Sc", 0.5092, 0.4967, 0.7167], ["O", 0.6343, 0.6229, 0.7466], ["Sc", 0.0131, 0.6118, 0.7579], ["Sc", 0.4456, 0.4066, 0.8242], ["O", 0.6548, 0.5123, 0.6816], ["Sc", 0.7074, 0.5145, 0.7738], ["Sc", 0.0212, 0.3527, 0.9373]]}, "structure_after_r2scan": {"lattice_angstrom": [[9.228, 5.328, 0.0], [-9.228, 5.328, 0.0], [0.0, 0.0, 45.98]], "sites_fractional": [["Si", 0.9982, 0.5002, 0.5961], ["Si", 0.1705, 0.8348, 0.5961], ["Si", 0.0009, 0.9994, 0.5957], ["Si", 0.164, 0.3296, 0.5952], ["Si", 0.3307, 0.6645, 0.5956], ["Si", 0.3325, 0.1651, 0.5951], ["Si", 0.5005, 0.5011, 0.5951], ["Si", 0.6647, 0.8336, 0.5957], ["Si", 0.5021, 0.9996, 0.5966], ["Si", 0.6688, 0.3363, 0.5961], ["Si", 0.8312, 0.6679, 0.5972], ["Si", 0.832, 0.1648, 0.5966], ["C", 0.1651, 0.6657, 0.5823], ["C", 0.3361, 0.001, 0.5824], ["C", 0.1667, 0.1657, 0.5818], ["C", 0.3319, 0.4979, 0.5823], ["C", 0.4983, 0.8324, 0.5825], ["C", 0.4998, 0.3333, 0.5825], ["C", 0.6663, 0.668, 0.5824], ["C", 0.8331, 0.9996, 0.5828], ["C", 0.6674, 0.1674, 0.583], ["C", 0.834, 0.5026, 0.5826], ["C", 0.0005, 0.8323, 0.5833], ["C", 0.9981, 0.3325, 0.583], ["Si", 0.166, 0.6664, 0.5413], ["Si", 0.3341, 0.0001, 0.5413], ["Si", 0.1668, 0.1665, 0.5409], ["Si", 0.333, 0.4995, 0.5411], ["Si", 0.4995, 0.8331, 0.5413], ["Si", 0.4998, 0.3332, 0.5412], ["Si", 0.6667, 0.667, 0.5413], ["Si", 0.8332, 0.9999, 0.5414], ["Si", 0.6668, 0.1667, 0.5416], ["Si", 0.8337, 0.5009, 0.5414], ["Si", 0.9999, 0.8326, 0.5417], ["Si", 0.9992, 0.333, 0.5414], ["C", 0.1667, 0.5, 0.5277], ["C", 0.3333, 0.8333, 0.5277], ["C", 0.1667, 1.0, 0.5277], ["C", 0.3333, 0.3333, 0.5277], ["C", 0.5, 0.6667, 0.5277], ["C", 0.5, 0.1667, 0.5277], ["C", 0.6667, 0.5, 0.5277], ["C", 0.8333, 0.8333, 0.5277], ["C", 0.6667, 1.0, 0.5277], ["C", 0.8333, 0.3333, 0.5277], ["C", 0.0, 0.6667, 0.5277], ["C", 0.0, 0.1667, 0.5277], ["Si", 0.1667, 0.5, 0.4865], ["Si", 0.3333, 0.8333, 0.4865], ["Si", 0.1667, 1.0, 0.4865], ["Si", 0.3333, 0.3333, 0.4865], ["Si", 0.5, 0.6667, 0.4865], ["Si", 0.5, 0.1667, 0.4865], ["Si", 0.6667, 0.5, 0.4865], ["Si", 0.8333, 0.8333, 0.4865], ["Si", 0.6667, 1.0, 0.4865], ["Si", 0.8333, 0.3333, 0.4865], ["Si", 0.0, 0.6667, 0.4865], ["Si", 0.0, 0.1667, 0.4865], ["C", 0.1667, 0.6667, 0.4728], ["C", 0.3333, 0.0, 0.4728], ["C", 0.1667, 0.1667, 0.4728], ["C", 0.3333, 0.5, 0.4728], ["C", 0.5, 0.8333, 0.4728], ["C", 0.5, 0.3333, 0.4728], ["C", 0.6667, 0.6667, 0.4728], ["C", 0.8333, 0.0, 0.4728], ["C", 0.6667, 0.1667, 0.4728], ["C", 0.8333, 0.5, 0.4728], ["C", 0.0, 0.8333, 0.4728], ["C", 0.0, 0.3333, 0.4728], ["Si", 0.1667, 0.6667, 0.4317], ["Si", 0.3333, 0.0, 0.4317], ["Si", 0.1667, 0.1667, 0.4317], ["Si", 0.3333, 0.5, 0.4317], ["Si", 0.5, 0.8333, 0.4317], ["Si", 0.5, 0.3333, 0.4317], ["Si", 0.6667, 0.6667, 0.4317], ["Si", 0.8333, 0.0, 0.4317], ["Si", 0.6667, 0.1667, 0.4317], ["Si", 0.8333, 0.5, 0.4317], ["Si", 0.0, 0.8333, 0.4317], ["Si", 0.0, 0.3333, 0.4317], ["C", 1.0, 0.5, 0.4182], ["C", 0.1667, 0.8333, 0.4182], ["C", 0.0, 0.0, 0.4182], ["C", 0.1667, 0.3333, 0.4182], ["C", 0.3333, 0.6667, 0.4182], ["C", 0.3333, 0.1667, 0.4182], ["C", 0.5, 0.5, 0.4182], ["C", 0.6667, 0.8333, 0.4182], ["C", 0.5, 1.0, 0.4182], ["C", 0.6667, 0.3333, 0.4182], ["C", 0.8333, 0.6667, 0.4182], ["C", 0.8333, 0.1667, 0.4182], ["Si", 1.0, 0.5, 0.377], ["Si", 0.1667, 0.8333, 0.377], ["Si", 0.0, 0.0, 0.377], ["Si", 0.1667, 0.3333, 0.377], ["Si", 0.3333, 0.6667, 0.377], ["Si", 0.3333, 0.1667, 0.377], ["Si", 0.5, 0.5, 0.377], ["Si", 0.6667, 0.8333, 0.377], ["Si", 0.5, 1.0, 0.377], ["Si", 0.6667, 0.3333, 0.377], ["Si", 0.8333, 0.6667, 0.377], ["Si", 0.8333, 0.1667, 0.377], ["C", 0.1667, 0.6667, 0.3632], ["C", 0.3333, 0.0, 0.3632], ["C", 0.1667, 0.1667, 0.3632], ["C", 0.3333, 0.5, 0.3632], ["C", 0.5, 0.8333, 0.3632], ["C", 0.5, 0.3333, 0.3632], ["C", 0.6667, 0.6667, 0.3632], ["C", 0.8333, 0.0, 0.3632], ["C", 0.6667, 0.1667, 0.3632], ["C", 0.8333, 0.5, 0.3632], ["C", 0.0, 0.8333, 0.3632], ["C", 0.0, 0.3333, 0.3632], ["H", 0.1667, 0.6667, 0.34], ["H", 0.3333, 0.0, 0.34], ["H", 0.1667, 0.1667, 0.34], ["H", 0.3333, 0.5, 0.34], ["H", 0.5, 0.8333, 0.34], ["H", 0.5, 0.3333, 0.34], ["H", 0.6667, 0.6667, 0.34], ["H", 0.8333, 0.0, 0.34], ["H", 0.6667, 0.1667, 0.34], ["H", 0.8333, 0.5, 0.34], ["H", 0.0, 0.8333, 0.34], ["H", 0.0, 0.3333, 0.34], ["Si", 0.0017, 0.5006, 0.0005], ["Si", 0.1658, 0.8328, 0.9993], ["Si", 0.9973, 0.9999, 0.0004], ["Si", 0.1675, 0.3335, 0.0006], ["Si", 0.3351, 0.6658, 0.999], ["Si", 0.3316, 0.1644, 0.999], ["Si", 0.5017, 0.5003, 0.0006], ["Si", 0.6662, 0.8324, 1.0], ["Si", 0.4995, 0.0004, 0.9988], ["Si", 0.666, 0.3316, 0.9999], ["Si", 0.8332, 0.6668, 0.0009], ["Si", 0.8317, 0.1678, 0.0003], ["C", 0.168, 0.6671, 0.0129], ["C", 0.333, 0.9991, 0.0132], ["C", 0.1658, 0.1658, 0.0135], ["C", 0.3345, 0.4992, 0.014], ["C", 0.5004, 0.8338, 0.0128], ["C", 0.4993, 0.3318, 0.0128], ["C", 0.6671, 0.6671, 0.0141], ["C", 0.8317, 0.0006, 0.0135], ["C", 0.666, 0.1666, 0.0137], ["C", 0.8333, 0.4995, 0.0136], ["C", 0.9992, 0.8336, 0.0137], ["C", 0.0, 0.3332, 0.0137], ["Si", 0.1672, 0.667, 0.0543], ["Si", 0.3333, 0.9997, 0.0542], ["Si", 0.1666, 0.1664, 0.0545], ["Si", 0.3336, 0.4998, 0.0547], ["Si", 0.4999, 0.8335, 0.0541], ["Si", 0.4995, 0.3325, 0.0544], ["Si", 0.6666, 0.6669, 0.0549], ["Si", 0.8328, 0.0001, 0.0547], ["Si", 0.6663, 0.1665, 0.0546], ["Si", 0.8333, 0.4997, 0.0547], ["Si", 0.9999, 0.8334, 0.0546], ["Si", 0.9999, 0.3332, 0.0547], ["C", 0.1667, 0.5, 0.0683], ["C", 0.3333, 0.8333, 0.0683], ["C", 0.1667, 1.0, 0.0683], ["C", 0.3333, 0.3333, 0.0683], ["C", 0.5, 0.6667, 0.0683], ["C", 0.5, 0.1667, 0.0683], ["C", 0.6667, 0.5, 0.0683], ["C", 0.8333, 0.8333, 0.0683], ["C", 0.6667, 1.0, 0.0683], ["C", 0.8333, 0.3333, 0.0683], ["C", 0.0, 0.6667, 0.0683], ["C", 0.0, 0.1667, 0.0683], ["Si", 0.1667, 0.5, 0.1095], ["Si", 0.3333, 0.8333, 0.1095], ["Si", 0.1667, 1.0, 0.1095], ["Si", 0.3333, 0.3333, 0.1095], ["Si", 0.5, 0.6667, 0.1095], ["Si", 0.5, 0.1667, 0.1095], ["Si", 0.6667, 0.5, 0.1095], ["Si", 0.8333, 0.8333, 0.1095], ["Si", 0.6667, 1.0, 0.1095], ["Si", 0.8333, 0.3333, 0.1095], ["Si", 0.0, 0.6667, 0.1095], ["Si", 0.0, 0.1667, 0.1095], ["C", 0.1667, 0.6667, 0.1232], ["C", 0.3333, 0.0, 0.1232], ["C", 0.1667, 0.1667, 0.1232], ["C", 0.3333, 0.5, 0.1232], ["C", 0.5, 0.8333, 0.1232], ["C", 0.5, 0.3333, 0.1232], ["C", 0.6667, 0.6667, 0.1232], ["C", 0.8333, 0.0, 0.1232], ["C", 0.6667, 0.1667, 0.1232], ["C", 0.8333, 0.5, 0.1232], ["C", 0.0, 0.8333, 0.1232], ["C", 0.0, 0.3333, 0.1232], ["Si", 0.1667, 0.6667, 0.1643], ["Si", 0.3333, 0.0, 0.1643], ["Si", 0.1667, 0.1667, 0.1643], ["Si", 0.3333, 0.5, 0.1643], ["Si", 0.5, 0.8333, 0.1643], ["Si", 0.5, 0.3333, 0.1643], ["Si", 0.6667, 0.6667, 0.1643], ["Si", 0.8333, 0.0, 0.1643], ["Si", 0.6667, 0.1667, 0.1643], ["Si", 0.8333, 0.5, 0.1643], ["Si", 0.0, 0.8333, 0.1643], ["Si", 0.0, 0.3333, 0.1643], ["C", 1.0, 0.5, 0.1779], ["C", 0.1667, 0.8333, 0.1779], ["C", 0.0, 0.0, 0.1779], ["C", 0.1667, 0.3333, 0.1779], ["C", 0.3333, 0.6667, 0.1779], ["C", 0.3333, 0.1667, 0.1779], ["C", 0.5, 0.5, 0.1779], ["C", 0.6667, 0.8333, 0.1779], ["C", 0.5, 1.0, 0.1779], ["C", 0.6667, 0.3333, 0.1779], ["C", 0.8333, 0.6667, 0.1779], ["C", 0.8333, 0.1667, 0.1779], ["Si", 1.0, 0.5, 0.219], ["Si", 0.1667, 0.8333, 0.219], ["Si", 0.0, 0.0, 0.219], ["Si", 0.1667, 0.3333, 0.219], ["Si", 0.3333, 0.6667, 0.219], ["Si", 0.3333, 0.1667, 0.219], ["Si", 0.5, 0.5, 0.219], ["Si", 0.6667, 0.8333, 0.219], ["Si", 0.5, 1.0, 0.219], ["Si", 0.6667, 0.3333, 0.219], ["Si", 0.8333, 0.6667, 0.219], ["Si", 0.8333, 0.1667, 0.219], ["C", 0.1667, 0.6667, 0.2328], ["C", 0.3333, 0.0, 0.2328], ["C", 0.1667, 0.1667, 0.2328], ["C", 0.3333, 0.5, 0.2328], ["C", 0.5, 0.8333, 0.2328], ["C", 0.5, 0.3333, 0.2328], ["C", 0.6667, 0.6667, 0.2328], ["C", 0.8333, 0.0, 0.2328], ["C", 0.6667, 0.1667, 0.2328], ["C", 0.8333, 0.5, 0.2328], ["C", 0.0, 0.8333, 0.2328], ["C", 0.0, 0.3333, 0.2328], ["H", 0.1667, 0.6667, 0.256], ["H", 0.3333, 0.0, 0.256], ["H", 0.1667, 0.1667, 0.256], ["H", 0.3333, 0.5, 0.256], ["H", 0.5, 0.8333, 0.256], ["H", 0.5, 0.3333, 0.256], ["H", 0.6667, 0.6667, 0.256], ["H", 0.8333, 0.0, 0.256], ["H", 0.6667, 0.1667, 0.256], ["H", 0.8333, 0.5, 0.256], ["H", 0.0, 0.8333, 0.256], ["H", 0.0, 0.3333, 0.256], ["O", 0.8287, 0.1585, 0.6331], ["O", 0.2976, 0.4465, 0.7312], ["O", 0.3295, 0.1613, 0.6316], ["O", 0.157, 0.3193, 0.6312], ["O", 0.8246, 0.6569, 0.9648], ["O", 0.9946, 0.4935, 0.9645], ["Sc", 0.6651, 0.6901, 0.6607], ["Sc", 0.8345, 0.4976, 0.942], ["O", 0.5137, 0.1731, 0.6806], ["Sc", 0.6746, 0.0021, 0.6591], ["O", 0.0078, 0.6725, 0.6824], ["O", 0.9916, 0.9997, 0.9642], ["Sc", 0.6556, 0.6367, 0.8751], ["O", 0.2738, 0.3945, 0.8391], ["O", 0.341, 0.6539, 0.9642], ["O", 0.7137, 0.6425, 0.7971], ["O", 0.5978, 0.4454, 0.8556], ["Sc", 0.6253, 0.1548, 0.9341], ["O", 0.8098, 0.4245, 0.745], ["Sc", 0.0052, 0.0202, 0.7643], ["Ti", 0.6726, 0.9085, 0.7226], ["O", 0.1899, 0.6907, 0.7346], ["O", 0.5011, 0.5046, 0.6314], ["Sc", 0.5927, 0.7066, 0.7763], ["Ti", 0.3619, 0.6129, 0.8233], ["Sc", 0.3404, 0.1791, 0.8854], ["O", 0.4705, 0.7827, 0.7995], ["Ti", 0.9573, 0.9298, 0.8813], ["O", 0.6613, 0.838, 0.6317], ["O", 0.1848, 0.4848, 0.9123], ["Sc", 0.1623, 0.6767, 0.6587], ["O", 0.1689, 0.3417, 0.9648], ["O", 0.0079, 0.7805, 0.7541], ["O", 0.6748, 0.0675, 0.7078], ["O", 0.7805, 0.914, 0.7529], ["O", 0.4889, 0.7799, 0.7389], ["O", 0.3232, 0.314, 0.6783], ["O", 0.4961, 0.6469, 0.851], ["O", 0.8335, 0.3411, 0.9147], ["Sc", 0.8207, 0.0075, 0.9381], ["Sc", 0.3117, 0.4928, 0.8798], ["Sc", 0.34, 0.7876, 0.769], ["O", 0.1939, 0.8415, 0.6312], ["O", 0.6738, 0.3329, 0.9638], ["O", 0.5132, 0.9991, 0.6326], ["Sc", 0.1557, 0.9953, 0.9439], ["O", 0.8139, 0.8457, 0.9083], ["Sc", 0.1875, 0.3804, 0.7758], ["O", 0.8343, 0.3454, 0.6823], ["O", 0.5377, 0.2068, 0.8985], ["O", 0.1803, 0.5739, 0.7841], ["O", 0.9778, 0.1704, 0.9141], ["O", 0.6723, 0.3513, 0.6312], ["Sc", 0.9835, 0.3227, 0.6614], ["Sc", 0.1152, 0.1707, 0.8271], ["O", 0.5092, 0.0134, 0.9637], ["Sc", 0.6701, 0.6659, 0.9389], ["Sc", 0.1602, 0.8706, 0.7242], ["O", 0.1814, 0.008, 0.6798], ["Sc", 0.5059, 0.3228, 0.6568], ["O", 0.8558, 0.3406, 0.8562], ["O", 0.8316, 0.1704, 0.9641], ["O", 0.3336, 0.9635, 0.7568], ["O", 0.994, 0.4981, 0.6326], ["O", 0.7206, 0.868, 0.6865], ["O", 0.697, 0.0455, 0.9088], ["Sc", 0.3539, 0.994, 0.6616], ["O", 0.3273, 0.8223, 0.6843], ["Sc", 0.1588, 0.2396, 0.7162], ["O", 0.7414, 0.5501, 0.9078], ["Sc", 0.3243, 0.4891, 0.6547], ["O", 0.1382, 0.9923, 0.8982], ["O", 0.5262, 0.3008, 0.7918], ["O", 0.472, 0.6165, 0.6846], ["Ti", 0.1484, 0.1259, 0.6579], ["O", 0.1741, 0.0731, 0.7353], ["O", 0.3178, 0.1549, 0.9635], ["Sc", 0.8403, 0.5227, 0.6623], ["O", 0.5111, 0.6121, 0.9085], ["O", 0.5163, 0.3065, 0.7341], ["O", 0.4122, 0.5163, 0.7926], ["O", 0.1689, 0.4999, 0.6793], ["O", 0.2292, 0.2147, 0.7867], ["Sc", 0.3415, 0.5014, 0.941], ["O", 0.8154, 0.6655, 0.6328], ["Sc", 0.0137, 0.4561, 0.8258], ["Sc", 0.6782, 0.265, 0.713], ["O", 0.035, 0.2958, 0.8082], ["O", 0.9377, 0.5763, 0.8026], ["O", 0.2076, 0.5907, 0.8451], ["O", 0.954, 0.073, 0.86], ["O", 0.8742, 0.7691, 0.8566], ["Sc", 0.9071, 0.747, 0.8132], ["O", 0.5115, 0.5108, 0.9647], ["O", 0.0288, 0.1736, 0.6803], ["O", 0.3195, 0.3331, 0.8999], ["O", 0.0342, 0.2157, 0.7485], ["O", 0.6804, 0.8307, 0.964], ["Sc", 0.3659, 0.1643, 0.7643], ["O", 0.0142, 0.0086, 0.631], ["O", 0.9976, 0.9605, 0.805], ["O", 0.3184, 0.6495, 0.6309], ["O", 0.1544, 0.8374, 0.9641], ["Sc", 0.855, 0.1794, 0.8829], ["Sc", 0.711, 0.377, 0.8807], ["Sc", 0.3167, 0.6393, 0.7108], ["O", 0.2999, 0.1697, 0.8433], ["Sc", 0.492, 0.4682, 0.7143], ["O", 0.6179, 0.5949, 0.7436], ["Sc", 0.0036, 0.5875, 0.7606], ["Sc", 0.4403, 0.3654, 0.8241], ["O", 0.6522, 0.5014, 0.6812], ["Sc", 0.6699, 0.4636, 0.7679], ["Sc", 0.0199, 0.3483, 0.9374]]}, "definitions": "The barrier for holes is the channel's valence edge less the insulator's, and that for electrons is the insulator's conduction edge less the channel's. By our own rule, the glass's valence edge passes over one filled level for every 20 anions, which in oxides usually puts it 0.2 to 0.7 eV under the highest, and with nitrogen can put it further. Its conduction edge passes over up to as many empty levels that are spread over fewer than ten atoms.", "run_times": ["r²SCAN and HSE06 on the channel's crystal (8 atoms): 8 s on 16 vCPUs (Intel Xeon).", "melt, quench and vibrations of the glass with PET-MAD, 6 runs (107 atoms): 843 to 2,579 s each on 4 vCPUs (AMD EPYC, Intel Xeon).", "r²SCAN relaxation of the glass in the DFT code, 6 runs (107 atoms): 112 to 382 s each on 16 vCPUs (AMD EPYC, Intel Xeon).", "levels of the glass in the DFT code, once with HSE06 and twice with dielectric-dependent PBE0, 6 runs (107 atoms): 259 to 452 s each on 16 vCPUs (AMD EPYC, Intel Xeon).", "melt and quench of the insulator on the channel with PET-MAD, 10 runs (282 atoms): 855 to 9,969 s each on 16 vCPUs (AMD EPYC, Intel Xeon).", "r²SCAN relaxation of the stack in the DFT code, 10 runs (378 atoms): 198 to 500 s each on 16 vCPUs (AMD EPYC, Intel Xeon)."]}